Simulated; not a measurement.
{"formula": "Ti2TaVC4", "space_group": "P2/m", "property": "magnetic moments under pressure", "method": {"name": "r²SCAN, from cells of slightly less and more volume with the shape and atoms relaxed, at 0 K", "program": "dft", "known_error": "In our tests of r²SCAN on three strongly magnetic metals, the net moment's fall with pressure was within 12% of the measured one in two of them, but three times too small in YFe₂, and in 29 crystals whose d ln m/d ln V was 1 or more, another meta-GGA found no magnetic order in half, and typically differed by a factor of two in the rest."}, "notes": ["The values leave out spin–orbit coupling."], "caution": "The crystal's structure or ground state is in some doubt; see the notes after the results.", "structure": {"cell": {"a": 5.284, "b": 3.059, "c": 5.304, "beta": 109.46}, "sites": [["Ti", "1a", 0, 0, 0], ["Ti", "1e", 0.5, 0.5, 0], ["Ta", "1f", 0, 0.5, 0.5], ["V", "1g", 0.5, 0, 0.5], ["C", "2m", 0.2555, 0, 0.7508], ["C", "2n", 0.2572, 0.5, 0.2542]], "relaxed_in": "r²SCAN", "starting_structure": "a calculated one from the Alexandria database"}, "values": {"log_moment_slope_with_log_volume": null, "hydrostatic_bulk_modulus_GPa": 283}, "ground_state": {"method": "r²SCAN", "program": "dft", "energy_above_hull_meV_per_atom": 48, "magnetic_order": "ferromagnetic", "kind_of_order_is_decided_in_this_method": false}, "notes_on_the_results": {"notes": ["With 2% less and more volume (steps of 0.02 in ln V), and the shape and atoms relaxed, in the same magnetic order, the pressure changes by +5.85 and −5.46 GPa, which is a bulk modulus of 283 GPa. Each 1% of volume changes a by 0.34%, b by 0.33% and c by 0.34%, and the angles too.", "The moments are lost when squeezed, so no slope is given. From the squeezed cell to the stretched one, the integral of the spin density's size is 0.000, 0.062 and 0.082 μB per atom.", "The remaining notes are on the crystal's structure and ground state.", "The magnetic order is undecided, since the lowest states are too close to rank with confidence. DFT often gives a metal weak moments that the real one lacks, so this one's may not be real."]}, "run_times": {"this_property": ["r²SCAN relaxation in a fixed cell, 8 runs (8 atoms, 1,024 k-points, spin-polarised): from 19 s to 58 s (both of those: 3 steps) on 16 vCPUs, summing to 4.7 min."]}}